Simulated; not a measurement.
{"material": "amorphous SiO₂/largely crystalline HfO₂ with an oxide layer of 75% Ge and 25% Po", "family": "dipole layers between amorphous silica and largely crystalline hafnia", "design": {"dopant": "Po", "codopant": "Ge", "share": 75}, "added_cations_1e14_per_cm2": {"Ge": 5.44, "Po": 1.81}, "method": "Learned potentials made this structure. NEP89 quenched the two films, and PET-MAD relaxed them, and then, with every mass set to 25 u, melted the middle of the stack at 5000 K, held it at 3200 K for 4.5 ps, cooled it to 1400 K in 9 ps and then to 100 K, and relaxed it. r²SCAN at 500 eV (PAW, Γ point, dipole correction) then relaxed it for up to 12 steps, towards 0.12 eV/Å. Atoms tagged 0 stayed where the potentials put them, and those tagged 2 moved as one body. The undoped stacks' and crystalline oxides' values were calculated beforehand in the DFT code, with the same PAW files. A threshold shift is the vacuum step of a blank, which is the same stack with a layer of HfO₂, less this stack's.", "check_against_measurements": "This method missed its check: for six elements, differences between mean shifts were 0.32 V off, where 0.25 was allowed and predicting no change gives 0.44. That supports a large change's direction, and not its size. The other quantities are unchecked. No measured shift was compared for Ge. No measured shift was compared for Po.", "limits": "There is no silicon channel, gate metal or fixed charge, and the layer was put at the interface by hand. The potentials have no explicit long-range electrostatics. PET-MAD's energies favour large dipoles more than r²SCAN's do, so it probably exaggerates differences between layers. The slab's free faces can set its gap. The melt's height is fixed by an assumed volume for each oxide, which the added thickness mostly repeats.", "note": "This is one small glass. Its step scatters from glass to glass by 0.6 to 1.2 V, depending on the layer, so only the mean of many is a prediction. A state's shares are as the DFT code divides it among the atoms, and another division would give other shares.", "zero_of_the_shifts": "The blank only adds HfO₂ to HfO₂, which should shift nothing, yet its vacuum step lies 0.26 ± 0.05 V from that of the stack with no layer, for an unknown cause. So the zero of these shifts is unsure by about that much, and those from the blank were mostly more negative than the measured ones.", "threshold_shift_of_all_cells_V": {"mean": -0.609, "standard_error": 0.074, "cells": 126, "mean_from_the_stack_with_no_layer": -0.348}, "r2SCAN": {"vacuum_step_hafnia_less_silica_eV": -0.383, "slab_gap_eV": 3.634, "highest_filled_state_shares": {"Si": 0.0, "O": 0.94, "Hf": 0.06, "Ge": 0.0, "Po": 0.0}, "lowest_empty_state_shares": {"Si": 0.0, "O": 0.48, "Hf": 0.11, "Ge": 0.03, "Po": 0.38}, "threshold_shift_V": -0.013, "largest_force_left_eV_per_angstrom": 0.082, "dopants": {"Ge": {"effective_coordination_number": 4.27, "oxygen_bond_angstrom": 1.783, "share_of_its_oxygens_on_Si": 0.29, "share_of_its_oxygens_on_Hf": 0.38}, "Po": {"effective_coordination_number": 4.97, "oxygen_bond_angstrom": 2.215, "share_of_its_oxygens_on_Si": 0.2, "share_of_its_oxygens_on_Hf": 0.6}}, "Si_O_Si_bridges": 41, "oxygens_on_one_Si": 14, "O_O_bonds": 0}, "structure_from_the_learned_potentials": {"cell_angstrom": [10.5, 10.5, 30.0], "elements": "Si O O Si Si Si Si O O Si Si O Si O O O O O O Si O O Si O O O O Si O Si O Si O O O O O O Si O O O Si O Si O Si Si O Si O Si Si O O Si O O O O O O O Si O Si O O O O O O O O O O Hf O O O O O O Hf Hf O Hf Hf Hf Hf O Hf O O Hf Hf Hf O O O O O O Hf Hf O O O O O O O Hf O O Hf O O O O O Hf O Hf O O O O O O O Hf O Hf O Hf Hf O O O Hf O Hf Hf O Ge O O O Ge Ge Po O Po O O O O Ge O O O Ge Ge O O O O", "tags": "111001111100101010001101100110101000101010111000011100101001101101110101111211211211111112111211211121221121112122111221211122121221121121112211111111111111111111111111", "positions_angstrom": [[0.094, 10.484, 18.075], [7.058, 1.489, 13.397], [2.121, 5.618, 10.646], [3.596, 3.694, 6.492], [5.059, 10.08, 8.312], [8.617, 1.794, 13.088], [1.85, 5.081, 14.289], [4.366, 1.576, 12.766], [1.218, 1.118, 18.257], [2.21, 6.718, 11.826], [6.963, 6.134, 8.079], [6.933, 4.547, 8.37], [9.745, 10.22, 11.191], [4.485, 0.013, 5.101], [9.546, 1.424, 14.374], [4.47, 0.942, 7.616], [1.79, 1.952, 12.665], [0.477, 1.61, 7.759], [4.698, 9.013, 7.164], [1.615, 8.083, 6.951], [4.916, 4.899, 10.31], [10.386, 5.95, 9.162], [4.222, 6.594, 6.445], [10.217, 9.454, 19.278], [7.419, 4.158, 10.659], [10.227, 4.294, 7.101], [6.672, 10.283, 8.478], [3.877, 9.326, 11.072], [2.941, 4.06, 14.929], [5.058, 1.201, 6.098], [8.919, 5.865, 13.072], [3.952, 9.093, 5.7], [10.032, 10.407, 9.618], [4.401, 7.62, 5.164], [2.312, 8.982, 5.741], [0.42, 6.954, 6.878], [2.66, 6.045, 13.228], [8.428, 6.353, 7.377], [4.428, 3.507, 9.604], [5.656, 6.439, 7.187], [0.684, 7.236, 12.007], [4.059, 3.789, 8.039], [3.106, 1.664, 11.728], [3.341, 2.757, 10.564], [7.149, 3.25, 9.286], [4.502, 2.638, 5.648], [7.608, 0.792, 7.579], [0.862, 3.185, 7.576], [8.03, 2.126, 8.451], [10.373, 8.439, 12.697], [3.114, 7.939, 11.312], [0.814, 4.924, 10.007], [9.959, 5.845, 7.617], [2.048, 3.235, 6.476], [9.059, 8.801, 11.738], [10.395, 0.1, 8.013], [6.372, 6.298, 12.053], [1.39, 3.783, 9.003], [3.802, 5.15, 5.843], [4.509, 9.385, 9.615], [0.543, 9.926, 12.229], [8.996, 0.065, 7.15], [0.604, 4.38, 13.536], [6.403, 5.498, 10.67], [0.916, 9.347, 7.752], [9.78, 4.544, 12.638], [5.729, 2.513, 9.566], [5.065, 9.439, 12.183], [6.688, 1.162, 6.263], [10.307, 4.387, 11.123], [2.917, 7.122, 7.359], [8.97, 1.025, 11.707], [3.793, 10.145, 20.818], [3.879, 2.428, 20.637], [7.722, 9.901, 19.509], [6.759, 0.305, 24.899], [8.226, 4.228, 19.277], [0.871, 2.539, 15.88], [8.689, 6.082, 23.258], [9.032, 2.72, 20.24], [4.069, 4.88, 19.816], [9.953, 4.041, 22.517], [5.142, 4.714, 17.306], [2.823, 0.988, 19.332], [8.875, 7.786, 18.959], [2.141, 6.516, 18.81], [5.081, 3.312, 18.893], [5.638, 6.202, 20.34], [0.094, 2.432, 21.431], [5.287, 5.882, 23.768], [9.11, 7.733, 21.082], [5.63, 2.394, 21.915], [5.47, 2.814, 15.673], [3.6, 9.473, 23.726], [7.305, 0.887, 18.209], [10.346, 6.005, 21.944], [7.626, 7.66, 22.552], [6.395, 4.069, 20.362], [4.619, 7.318, 18.881], [6.006, 1.522, 19.843], [6.672, 4.883, 24.742], [7.363, 7.616, 14.541], [0.392, 7.583, 23.022], [5.519, 9.924, 23.708], [2.892, 8.077, 19.883], [6.339, 8.175, 21.004], [7.433, 2.748, 22.809], [6.418, 5.98, 22.15], [7.418, 6.265, 19.347], [3.855, 7.311, 21.492], [2.011, 2.545, 22.643], [5.534, 10.215, 18.074], [2.764, 0.617, 22.471], [6.085, 7.952, 23.878], [1.142, 5.931, 15.46], [5.875, 9.919, 20.26], [2.705, 7.737, 16.481], [6.405, 0.337, 22.091], [4.645, 4.169, 22.745], [5.53, 0.008, 14.898], [3.533, 6.613, 24.27], [2.863, 4.101, 21.608], [7.429, 5.706, 16.68], [0.657, 7.74, 16.083], [8.568, 9.339, 23.17], [9.912, 0.873, 22.614], [9.319, 1.009, 17.84], [8.924, 2.469, 24.848], [3.63, 2.243, 17.889], [1.86, 5.708, 22.236], [4.48, 1.359, 23.295], [0.749, 4.994, 18.57], [1.326, 3.768, 20.182], [8.201, 0.998, 23.729], [1.258, 8.111, 20.854], [10.3, 9.339, 21.832], [8.326, 4.124, 23.943], [7.594, 0.977, 16.208], [1.428, 0.875, 20.808], [3.05, 1.365, 15.522], [2.483, 7.741, 23.026], [1.478, 9.672, 22.774], [9.378, 2.418, 16.274], [3.68, 6.142, 17.492], [2.943, 0.163, 11.108], [2.615, 2.942, 16.314], [2.996, 9.777, 14.013], [5.196, 7.58, 16.37], [7.978, 3.473, 15.443], [6.986, 7.345, 16.241], [4.526, 10.474, 13.467], [1.405, 0.766, 14.335], [7.068, 2.992, 18.049], [4.097, 9.445, 16.628], [10.224, 6.916, 17.699], [8.756, 3.349, 12.834], [0.43, 9.668, 16.719], [10.422, 8.336, 14.295], [6.464, 1.557, 15.023], [2.366, 4.398, 17.428], [6.82, 6.683, 9.594], [9.717, 3.929, 17.749], [7.239, 6.163, 13.544], [6.477, 4.336, 15.936], [7.852, 8.381, 17.32], [2.968, 9.612, 18.461], [9.824, 5.542, 19.958], [6.1, 5.147, 14.408]]}, "structure_after_r2SCAN": {"cell_angstrom": [10.5, 10.5, 30.0], "elements": "Si O O Si Si Si Si O O Si Si O Si O O O O O O Si O O Si O O O O Si O Si O Si O O O O O O Si O O O Si O Si O Si Si O Si O Si Si O O Si O O O O O O O Si O Si O O O O O O O O O O Hf O O O O O O Hf Hf O Hf Hf Hf Hf O Hf O O Hf Hf Hf O O O O O O Hf Hf O O O O O O O Hf O O Hf O O O O O Hf O Hf O O O O O O O Hf O Hf O Hf Hf O O O Hf O Hf Hf O Ge O O O Ge Ge Po O Po O O O O Ge O O O Ge Ge O O O O", "tags": "111001111100101010001101100110101000101010111000011100101001101101110101111211211211111112111211211121221121112122111221211122121221121121112211111111111111111111111111", "positions_angstrom": [[0.325, 10.724, 18.017], [7.258, 1.565, 13.461], [2.181, 5.79, 10.481], [3.596, 3.694, 6.492], [5.059, 10.08, 8.312], [8.807, 1.895, 13.129], [2.04, 5.183, 14.276], [4.517, 1.638, 12.846], [1.408, 1.375, 18.303], [2.308, 6.759, 11.773], [6.963, 6.134, 8.079], [6.933, 4.547, 8.37], [9.871, 10.27, 11.22], [4.485, 0.013, 5.101], [9.762, 1.591, 14.42], [4.47, 0.942, 7.616], [1.953, 2.064, 12.809], [0.477, 1.61, 7.759], [4.698, 9.013, 7.164], [1.615, 8.083, 6.951], [4.982, 4.929, 10.32], [10.348, 5.925, 9.173], [4.222, 6.594, 6.445], [10.45, 9.64, 19.154], [7.488, 4.155, 10.647], [10.227, 4.294, 7.101], [6.672, 10.283, 8.478], [3.958, 9.408, 11.125], [3.104, 4.168, 14.966], [5.058, 1.201, 6.098], [9.041, 5.97, 13.125], [3.952, 9.093, 5.7], [10.062, 10.428, 9.626], [4.401, 7.62, 5.164], [2.312, 8.982, 5.741], [0.42, 6.954, 6.878], [2.842, 5.948, 13.067], [8.428, 6.353, 7.377], [4.458, 3.549, 9.612], [5.656, 6.439, 7.187], [0.809, 7.269, 12.13], [4.059, 3.789, 8.039], [3.228, 1.769, 11.836], [3.395, 2.845, 10.64], [7.164, 3.256, 9.285], [4.502, 2.638, 5.648], [7.608, 0.792, 7.579], [0.862, 3.185, 7.576], [8.03, 2.126, 8.451], [10.527, 8.538, 12.74], [3.181, 8.035, 11.364], [0.878, 4.976, 9.986], [9.959, 5.845, 7.617], [2.048, 3.235, 6.476], [9.186, 8.87, 11.809], [10.395, 0.1, 8.013], [6.497, 6.315, 12.062], [1.39, 3.783, 9.003], [3.802, 5.15, 5.843], [4.512, 9.436, 9.638], [0.708, 9.981, 12.192], [8.996, 0.065, 7.15], [0.688, 4.476, 13.713], [6.481, 5.503, 10.684], [0.916, 9.347, 7.752], [9.921, 4.652, 12.728], [5.74, 2.53, 9.576], [5.153, 9.485, 12.237], [6.688, 1.162, 6.263], [10.524, 4.491, 11.243], [2.917, 7.122, 7.359], [9.158, 1.102, 11.764], [3.99, 10.418, 20.875], [4.09, 2.694, 20.701], [7.933, 10.113, 19.556], [6.952, 0.563, 24.963], [8.419, 4.492, 19.3], [1.055, 2.672, 15.923], [8.882, 6.34, 23.323], [9.229, 2.988, 20.282], [4.278, 5.147, 19.825], [10.146, 4.299, 22.582], [5.298, 4.901, 17.327], [2.998, 1.249, 19.399], [9.066, 8.056, 18.98], [2.329, 6.729, 18.905], [5.293, 3.556, 18.952], [5.846, 6.475, 20.39], [0.275, 2.69, 21.497], [5.479, 6.14, 23.832], [9.295, 7.999, 21.133], [5.826, 2.654, 21.985], [5.66, 2.969, 15.71], [3.792, 9.731, 23.791], [7.504, 1.109, 18.26], [10.536, 6.267, 22.003], [7.818, 7.918, 22.617], [6.6, 4.342, 20.397], [4.792, 7.598, 18.942], [6.237, 1.771, 19.912], [6.864, 5.141, 24.807], [7.496, 7.751, 14.539], [0.584, 7.84, 23.087], [5.712, 10.182, 23.772], [3.046, 8.331, 19.936], [6.52, 8.445, 21.082], [7.626, 3.006, 22.873], [6.604, 6.24, 22.205], [7.608, 6.539, 19.388], [4.026, 7.591, 21.548], [2.204, 2.803, 22.708], [5.732, 10.474, 18.133], [2.956, 0.874, 22.535], [6.277, 8.21, 23.943], [1.464, 6.228, 15.362], [6.06, 10.174, 20.313], [2.885, 7.97, 16.632], [6.597, 0.595, 22.156], [4.838, 4.426, 22.81], [5.683, 0.122, 14.956], [3.725, 6.871, 24.335], [3.056, 4.355, 21.685], [7.578, 5.9, 16.744], [0.866, 7.936, 16.106], [8.76, 9.597, 23.234], [10.104, 1.131, 22.678], [9.519, 1.21, 17.824], [9.116, 2.727, 24.912], [3.807, 2.511, 17.959], [2.052, 5.966, 22.3], [4.672, 1.617, 23.359], [0.948, 5.221, 18.648], [1.53, 4.006, 20.25], [8.394, 1.255, 23.793], [1.41, 8.363, 20.903], [10.48, 9.575, 21.965], [8.518, 4.382, 24.008], [7.76, 1.213, 16.254], [1.62, 1.143, 20.872], [3.213, 1.496, 15.667], [2.675, 7.998, 23.09], [1.67, 9.93, 22.839], [9.543, 2.676, 16.309], [3.878, 6.366, 17.58], [3.067, 0.266, 11.218], [2.799, 3.118, 16.396], [3.172, 9.86, 14.242], [5.374, 7.791, 16.428], [8.19, 3.742, 15.464], [7.155, 7.53, 16.26], [4.645, 10.522, 13.534], [1.55, 0.929, 14.499], [7.267, 3.232, 18.076], [4.264, 9.655, 16.697], [10.425, 7.13, 17.702], [8.891, 3.45, 12.846], [0.743, 9.961, 16.635], [10.568, 8.535, 14.343], [6.595, 1.675, 15.052], [2.504, 4.632, 17.439], [6.863, 6.687, 9.594], [9.92, 4.155, 17.792], [7.355, 6.278, 13.565], [6.647, 4.51, 15.987], [8.057, 8.584, 17.307], [3.144, 9.886, 18.534], [10.01, 5.791, 20.01], [6.214, 5.312, 14.471]]}, "run_times": ["melt and quench of 2 cells with the learned potential PET-MAD, 64 runs (168 atoms): 3,401 to 5,595 s each on 4 vCPUs (AMD EPYC, Intel Xeon).", "r²SCAN relaxation, 128 runs (168 atoms): 415 to 2,333 s each on 16 vCPUs (AMD EPYC, Intel Xeon).", "HSE06 single point, 4 runs (168 atoms): 967 to 1,011 s each on 16 vCPUs (AMD EPYC)."]}